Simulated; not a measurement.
{"formula": "Ba3LuCrS6", "space_group": "R-3c", "property": "magnetic ordering temperature, exchange couplings and magnons", "method": {"name": "r²SCAN+rVV10 fit to collinear orders' energies, with a classical Monte Carlo", "program": "The DFT code and UppASD 6.0.2", "known_error": "On insulators in our tests, it came within a quarter of the measured ordering temperature for 8 of 17, and was mostly too high."}, "notes": ["The couplings are from the energies of collinear orders, with the relaxed crystal held. 10 runs were made, in cells of up to 44 atoms. The k-meshes have 8 to 27 points.", "The magnons are from linear spin-wave theory without anisotropy.", "The Curie–Weiss temperature is much rougher than an ordering temperature, and can have the wrong sign where couplings compete.", "A coupling's neighbours are the number of such pairs that an atom of its first site has, on average.", "With the same couplings, quantum spins S would have mean-field and Curie–Weiss temperatures (S + 1)/S times as large as these classical ones.", "For Cr, Mn, Fe and Ni, r²SCAN's couplings are about 1.2 to 2.2 times too strong (judging by Alaei et al., arXiv:2504.15764). Classical spins order too low, which partly hides that in the temperature.", "The remaining notes are on the crystal's structure and ground state.", "Without a U, the gap in r²SCAN+rVV10 of a compound with moments on an open d shell can be several times too narrow.", "r²SCAN+rVV10 can choose the wrong magnetic order, or give one to a crystal that really has none."], "structure": {"cell": {"a": 11.931, "c": 13.345}, "sites": [["Ba", "18e", 0.3765, 0, 0.25], ["Lu", "6a", 0, 0, 0.25], ["Cr", "6b", 0, 0, 0], ["S", "36f", 0.0245, 0.1742, 0.3871]], "relaxed_in": "r²SCAN+rVV10", "starting_structure": "a guess, made by putting other elements into another crystal's structure, and relaxing or resizing it with learned potentials"}, "values": {"neel_temperature_K": 14, "mean_field_temperature_K": 28, "curie_weiss_temperature_K": -28, "model_keeps_the_order": true, "magnon_bandwidth_meV": 4.8, "fastest_magnon_speed_km_per_s": 4.4, "slowest_magnon_speed_km_per_s": 1.5, "mean_spins_with_what_they_induce_μB": {"Cr": 3.0}, "chief_couplings": [{"pair": "Cr–Cr", "distance_Å": 6.67, "neighbours": 2, "spins": "opposed", "J_meV": -2.96}, {"pair": "Cr–Cr", "distance_Å": 7.24, "neighbours": 6, "spins": "opposed", "J_meV": -0.2}]}, "ground_state": {"method": "r²SCAN+rVV10", "program": "dft", "energy_above_hull_meV_per_atom": 0, "magnetic_order": "antiferromagnetic"}, "notes_on_the_results": {"notes": ["They are fitted to E = −Σ J e·e over pairs of unit vectors, so a positive J favours parallel spins. There are 3 couplings, out to 8.2 Å, which take in those of longer bonds. Of the couplings, 1 is too small to tell from none, and taken as none. The fit misses the energies by 0.06 meV per spin, where those energies span 7.2 meV per spin.", "All of one atom's couplings add up to: Cr +7.14 meV. In such a sum each counts as positive where it favours this order. In the model, parallel spins lie 7.1 meV per spin above this order, with the structure held.", "In the model this order is stable against every small turn, so no spiral, canting or other order lies lower."]}, "run_times": {"this_property": ["r²SCAN+rVV10 single point, 10 runs (spin-polarised): from 11 s (22 atoms, 3×3×3 k-mesh) to 21 s (44 atoms, 8 k-points) on 16 vCPUs, summing to 2.6 min.", "UppASD, classical Heisenberg Monte Carlo temperature scan with the model's ground state and spin waves (2 spins and 8 couplings per cell, supercells of some thousands of spins): 17 s on 16 vCPUs (Intel Xeon).", "Together these used 47 vCPU-minutes."]}}